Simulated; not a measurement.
{"formula": "Li3BN2", "space_group": "P2_1/c", "property": "doping limits", "method": {"name": "r²SCAN supercells of the charged native defects, at one k-point, corrected for their size, and set against HSE06's band edges", "program": "VASP 6.6.1, with our DFT code for the band edges and the permittivity, and pydefect 0.10.1 for the correction", "known_error": "Where two crystals' limits differed by 0.75 eV or more, the one with the lower value had reached the higher measured carrier density in 26 of 26 p-type pairs, mostly against three oxides, and 36 of 47 n-type ones, and in wide gaps the limits can be too hopeful by 0.7 eV or more."}, "notes": ["The limits are from vacancies of Li, B and N; the vacancy of a whole BN₂ ion; interstitial Li, B and N; the antisites N on Li, N on B, Li on N, B on Li and B on N. Net charges are in brackets, with any spin. With its electrons paired, each is taken at its usual charges, or, if it has none, at growing charges of both signs, up to one that is too great for it, and beyond 4 only as far as its ions' full charges lead. Unpaired electrons are tried where one of those states has a level for them. A listed state needn't be the defect's stable one anywhere in the gap, and at a high charge may include carriers that the host traps beside it. No molecular ion was calculated as an interstitial. The supercell has 96 atoms, and its images lie 9.7 Å apart. There, at one mean-value k-point, away from Γ, VASP relaxed 111 defect structures with PBEsol, and then, with r²SCAN, each defect's best at each charge that it held. A relaxation stops, often at its first step in the second functional, once it is predicted to gain under 4 meV more in the first or 8 meV in the second, and that gain is counted. One that runs out of steps may have up to 50 meV left. The size correction (after Kumagai and Oba) uses a static permittivity of 7.7 to 11.2 by axis.", "A limit is the Fermi level at which the first of these native defects costs nothing, and says nothing of whether a dopant dissolves or is shallow.", "The remaining notes are on the crystal's structure and ground state.", "The gap in r²SCAN is typically 20 to 30% too narrow, by our tests."], "values": {"host_band_gap_eV": 4.7, "p_type_limit_above_valence_band_eV": 1.37, "n_type_limit_below_conduction_band_eV": 0.87, "growth_for_these_limits": "the best for each doping"}, "structure": {"cell": {"a": 5.105, "b": 7.039, "c": 6.722, "beta": 112.85}, "sites": [["Li", "4e", 0.2428, 0.2078, 0.3136], ["Li", "4e", 0.2487, 0.5126, 0.1247], ["Li", "4e", 0.2503, 0.5167, 0.5012], ["B", "4e", 0.2851, 0.6803, 0.8239], ["N", "4e", 0.0652, 0.5618, 0.7813], ["N", "4e", 0.4938, 0.2032, 0.1338]], "relaxed_in": "r²SCAN", "starting_structure": "a calculated one from the Materials Project"}, "ground_state": {"method": "r²SCAN", "program": "our DFT code", "energy_above_hull_meV_per_atom": 0, "magnetic_order": "none"}, "notes_on_the_results": {"notes": ["Aligned by the mean electrostatic potential, HSE06's valence-band top lies 0.57 eV below r²SCAN's, and its conduction-band bottom 0.12 eV above r²SCAN's, whose gap is 4.01 eV with the supercell's settings. The chemical potentials are bounded by the crystal's competing phases, calculated in our DFT code with r²SCAN at 0 K, and by N₂ at 1000 K and 1 bar, with free energies from CODATA and the NIST-JANAF tables. Any lower form of its own formula is ignored.", "p-type limit: 1.37 eV, counted from the valence-band top into the gap. With the Fermi level there, interstitial Li (+) costs nothing. This is in the growth that favours p-type doping most, with chemical potentials, counted from the elements at 0 K, of −0.66 eV for Li, −1.73 eV for B and −1.03 eV for N, in equilibrium with N₂ gas at 1000 K and 1 bar and solid BN from the Materials Project.", "In that growth, with the Fermi level at the valence-band top, the formation energies, in the order in which the donors would pin it, are −1.37 eV for interstitial Li (+), −3.08 eV for the BN₂ vacancy (3+), −1.76 eV for the BN₂ vacancy (2+, spin 1/2), −1.46 eV for B on Li (2+), −1.75 eV for interstitial B (3+), −1.11 eV for Li on N (2+), −0.03 eV for the N vacancy (+), 0.07 eV for N on B (2+), 0.83 eV for interstitial B (2+, spin 1/2), 4.13 eV for interstitial N (3+), 5.73 eV for N on Li (4+), 1.54 eV for B on Li (+, spin 1/2), 4.93 eV for N on Li (3+, spin 1/2), 1.70 eV for N on B (+, spin 1/2), 3.67 eV for N on Li (2+), 1.92 eV for Li on N (+, spin 1/2), 3.25 eV for interstitial N (+, spin 1) and 4.38 eV for N on Li (+, spin 1/2). Where a defect costs more at a greater charge, by these energies it never takes that charge with the Fermi level in the gap. Interstitial Li (+) has 4 N at 2.03 to 2.29 Å, 5 Li at 2.08 to 2.42 Å and 1 B at 2.26 Å.", "n-type limit: 0.87 eV, counted from the conduction-band bottom into the gap. With the Fermi level there, the Li vacancy (−) costs nothing. This is in the growth that favours n-type doping most, with chemical potentials, counted from the elements at 0 K, of 0.00 eV for Li, −2.19 eV for B and −1.78 eV for N, in equilibrium with elemental Li and solid Li₃N from the Materials Project.", "In that growth, with the Fermi level at the conduction-band bottom, the formation energies, in the order in which the acceptors would pin it, are −0.87 eV for the Li vacancy (−), −1.74 eV for the B vacancy (3−), −0.86 eV for interstitial N (3−), −0.51 eV for N on Li (4−), 0.14 eV for the B vacancy (2−, spin 1/2), 0.38 eV for N on Li (3−, spin 1/2), 0.75 eV for interstitial N (2−, spin 1/2), 1.41 eV for N on Li (2−), 2.68 eV for the N vacancy (3−), 4.25 eV for Li on N (4−), 2.14 eV for the N vacancy (2−, spin 1/2), 5.37 eV for Li on N (5−, spin 1/2), 3.79 eV for Li on N (3−, spin 1/2), 2.55 eV for B on N (2−), 3.83 eV for Li on N (2−), 2.26 eV for interstitial N (−), 2.26 eV for the N vacancy (−), 3.49 eV for N on Li (−, spin 1/2), 3.77 eV for Li on N (−, spin 1/2) and 3.78 eV for B on N (−, spin 1/2). Where a defect costs more at a greater charge, by these energies it never takes that charge with the Fermi level in the gap. Around the Li vacancy (−), its 3 nearest N (at first 2.01 to 2.16 Å away) move about 0.2 Å outwards, its nearest B (at first 2.41 Å away) moves about 0.05 Å outwards, and its nearest Li (at first 2.45 Å away) moves about 0.35 Å inwards.", "HSE06 often falls short in a gap this wide. DD-RSH-CAM, a hybrid whose exact exchange follows the crystal's screening in r²SCAN, puts the band edges 5.9 eV apart, by our DFT code and without spin–orbit coupling. With its edges in place of HSE06's, the same defects would give a p-type limit of 2.19 eV and an n-type limit of 1.27 eV. In our tests on four oxides and nitrides, published n-type limits lay within about 0.2 eV of DD-RSH-CAM's, and three p-type ones between the two hybrids'.", "The N vacancy (3+), the N vacancy (2+), interstitial N (2+), Li on N (4+) and Li on N (3+) are left out, since each doesn't hold that charge here, and takes electrons from the valence band or from distant atoms. Whether a defect holds a charge was tested only in PBEsol or r²SCAN, so a state that is left out might be held with the Fermi level between r²SCAN's band edge and HSE06's."]}, "run_times": {"this_property": ["Our DFT code, r²SCAN single point (24 atoms, 48 k-points): 10 s on 4 vCPUs (Intel Xeon).", "Our DFT code, HSE06 single point with band energies (24 atoms, 24 k-points, bands at 3 k-points): 40 s on 16 vCPUs (AMD EPYC).", "Our DFT code, r²SCAN single point with band energies (24 atoms, 90 k-points, bands at 4 k-points): 18 s on 4 vCPUs (AMD EPYC).", "Our DFT code, r²SCAN DFPT Γ-point phonons, permittivity and Born charges with their ground state (24 atoms, 48 k-points, further k-points of its own for the field's response): 36 s on 16 vCPUs (AMD EPYC).", "pydefect, finite-size charge corrections, 150 runs: 2 to 4 s each on 4 vCPUs, summing to 5.8 min.", "Our DFT code, r²SCAN DFPT permittivity and Born charges with their ground state (24 atoms, 48 k-points, further k-points of its own for the field's response): 12 s on 16 vCPUs (AMD EPYC).", "Our DFT code, RPA@r²SCAN dielectric matrix at one q-point with its ground state (24 atoms, 4 k-points, 928 empty bands, 150 eV screening cutoff): 36 s on 16 vCPUs (Intel Xeon).", "Our DFT code, DD-RSH-CAM single point (24 atoms, 24 k-points): 17 s on 16 vCPUs (AMD EPYC).", "Our DFT code, DD-RSH-CAM's screened stand-in single point with band energies (24 atoms, 24 k-points, bands at 3 k-points): 27 s on 16 vCPUs (AMD EPYC).", "Its runs, timed or not, include those on the perfect crystal, and any on an element, but not those behind its hull of competing phases."]}}